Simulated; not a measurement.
{"formula": "Y2UO6", "space_group": "Immm", "property": "spin–orbit splittings at the band edges", "method": {"name": "r²SCAN with spin–orbit coupling", "program": "dft", "known_error": "In our tests on 11 semiconductors with no atom heavier than tellurium, r²SCAN's split-off energies were typically 5% under the measured ones (in Carrier and Wei, arXiv:cond-mat/0403409), while its gaps are usually too narrow, and its spin splittings have had only one test against measurement (Sakano et al., arXiv:1205.3005)."}, "notes": ["The bands, and so the gap, were made self-consistent with spin–orbit coupling, with no atom moved.", "The crystal has an inversion, which with time reversal keeps every level twofold, so no band's spins are split.", "Coordinates of k are in the reciprocal axes of the conventional cell.", "The remaining notes are on the crystal's structure and ground state.", "Where empty 5f levels set the gap, that in r²SCAN can be far narrower than a hybrid functional's, and we haven't tested it against measurement."], "values": {"r²SCAN_gap_without_the_coupling_eV": 1.89, "r²SCAN_gap_with_the_coupling_eV": 1.82, "valence_top_at": "near k = (0.38, 0, 0)", "conduction_bottom_at": "zone-boundary point k = (0.5, 0.5, 0)", "valence_spin_splitting_meV": 0, "valence_spin_splitting_coefficient_α_eV_Å": 0, "conduction_spin_splitting_meV": 0, "conduction_spin_splitting_coefficient_α_eV_Å": 0}, "structure": {"cell": {"a": 3.818, "b": 5.324, "c": 11.053}, "sites": [["Y", "4i", 0, 0, 0.3335], ["U", "2a", 0, 0, 0], ["O", "4h", 0, 0.2672, 0.5], ["O", "8l", 0, 0.241, 0.1563]], "relaxed_in": "r²SCAN", "starting_structure": "a calculated one from the Alexandria database"}, "ground_state": {"method": "r²SCAN", "program": "dft", "energy_above_hull_meV_per_atom": 0, "magnetic_order": "none"}, "notes_on_the_results": {"notes": ["Without the coupling, neither edge is a threefold level that lies clear of the other bands, so no split-off energy is given."]}, "run_times": {"this_property": ["r²SCAN+SOC single point with band energies (9 atoms, 72 k-points, with a search for the band edges over many further k-points): 9 s on 16 vCPUs (AMD EPYC)."]}}